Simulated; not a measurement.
{"formula": "BaGeP2", "space_group": "C2/c", "property": "Bader charges", "method": {"name": "r²SCAN+rVV10, with Bader's analysis of the density", "program": "our DFT code", "known_error": "In our tests on over 100 crystals, our DFT code's and VASP's mean charges of an element differed by 0.01 e in the median, and by about 0.3 e at most, in perchlorates, where our DFT code's match a calculation with all the electrons."}, "notes": ["Sites are numbered by element in the order of the structure's list, and are given only where an element's atoms differ by 0.05 e or more.", "A Bader charge is not an oxidation state: in a salt it's usually smaller, and in an alloy it also counts how the atoms share the space.", "Our own script averages the atoms' charges, and gives any maximum of the density on a bond between two like atoms of a non-metal or metalloid to those atoms."], "caution": "The crystal's structure or ground state is in some doubt; see the notes after the results.", "values": {"mean_charges_e": {"Ba": 1.39, "Ge": 0.72, "P": -1.06}, "charges_of_unlike_sites_e": {"P1": -1.03, "P2": -1.03, "P3": -1.07, "P4": -1.1, "P5": -1.03}, "mean_basin_volumes_Å3": {"Ba": 27.2, "Ge": 16.2, "P": 29.7}}, "structure": {"cell": {"a": 10.617, "b": 10.615, "c": 14.821, "beta": 100.19}, "sites": [["Ba", "8f", 0.0357, 0.1866, 0.3958], ["Ba", "8f", 0.2162, 0.4366, 0.1128], ["Ge", "8f", 0.1032, 0.1885, 0.6644], ["Ge", "8f", 0.1455, 0.4375, 0.8343], ["P", "4e", 0, 0.4253, 0.25], ["P", "4e", 0, 0.948, 0.25], ["P", "8f", 0.0458, 0.3138, 0.9317], ["P", "8f", 0.2056, 0.0619, 0.5693], ["P", "8f", 0.2389, 0.187, 0.2506]], "relaxed_in": "r²SCAN+rVV10", "starting_structure": "a calculated one from the Alexandria database"}, "ground_state": {"method": "r²SCAN+rVV10", "program": "our DFT code", "energy_above_hull_meV_per_atom": 25, "magnetic_order": "none"}, "notes_on_the_results": {"notes": ["The remaining notes are on the crystal's structure and ground state.", "At its size, the gap in r²SCAN+rVV10 is typically 20 to 40% too narrow, by our tests, and can be under half the real one."]}, "run_times": {"this_property": ["Our DFT code, r²SCAN+rVV10 single point with Bader charges (32 atoms, 48 k-points): 38 s on 16 vCPUs (AMD EPYC)."]}}